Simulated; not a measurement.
{"formula": "IrPSeS3", "space_group": "C2/m", "property": "refractive index and optical absorption", "method": {"name": "r²SCAN+rVV10 by independent particles, moved to HSE06's gap, without excitons, local fields, phonons or spin–orbit coupling", "program": "dft", "known_error": "In our tests on 54 crystals with direct gaps over 1.2 eV, it missed the refractive index measured below the gap by 3% on average, while Abbe numbers were about a quarter too high, and absorption near the edge was often only half the measured."}, "notes": ["Local fields would lower the index and the absorption most for light polarised perpendicular to its layers. In our tests on four layered semiconductors, that index less the one within the layers was 0.2 to 0.6 too high, so a large birefringence may be half the real one, and a small one many times too small or of the wrong sign. If p, d or f levels of Ir form a band edge, spin–orbit coupling mixes them, which can brighten a weak or forbidden transition, though not one that parity forbids, and can shrink the spread between polarisations.", "The onsets share the error of HSE06's gap. In our tests on nine compounds of Pd, Pt or Ir without moments, none an oxide, fluoride or chloride, HSE06 missed the measured gap by 0.3 eV on average, either way.", "Coordinates of k are in the reciprocal axes of the conventional cell.", "The remaining notes are on the crystal's structure and ground state.", "The gap in r²SCAN+rVV10 is typically 20 to 30% too narrow, by our tests."], "structure": {"cell": {"a": 11.474, "b": 7.393, "c": 5.896, "beta": 93.92}, "sites": [["Ir", "4g", 0, 0.2427, 0], ["P", "4i", 0.2068, 0, 0.8589], ["Se", "4i", 0.4001, 0, 0.7933], ["S", "4i", 0.1129, 0, 0.1641], ["S", "8j", 0.1431, 0.2364, 0.7251]], "relaxed_in": "r²SCAN+rVV10", "starting_structure": "a calculated one from the Open Quantum Materials Database"}, "values": {"refractive_index_at_long_wavelengths": 2.86, "electronic_permittivity": 8.19, "refractive_index_at_589_nm": 3.16, "refractive_index_at_589_nm_by_polarisation": {"perpendicular to the ab plane": 2.61, "along b": 3.33, "along a": 3.47}, "birefringence_at_long_wavelengths": 0.627, "birefringence_at_589_nm": 0.86, "abbe_number": null, "onset_of_direct_absorption_at_1_per_μm_eV": 2.61, "onset_above_band_gap_eV": 0.26, "onset_of_direct_absorption_at_10_per_μm_eV": 2.83, "direct_absorption_at_589_nm_per_μm": 0, "efficiency_of_an_ideal_solar_cell_0.5_μm_thick_by_direct_absorption_percent": 10.2}, "ground_state": {"method": "r²SCAN+rVV10", "program": "dft", "energy_above_hull_meV_per_atom": 97, "magnetic_order": "none"}, "notes_on_the_results": {"notes": ["Every transition is moved up by 0.79 eV, which makes the least direct gap 2.47 eV, as in HSE06. The band gap in HSE06 is 2.35 eV, and without phonons nothing is absorbed between the two.", "The transition across r²SCAN+rVV10's least direct gap, at a point near k = (0.19, 0.56, −0.14), is weak: its Kane energy 2|p|²/m is 0.02 eV, as a mean over polarisations. The first transition at that point whose mean Kane energy is 1 eV or more lies 1.22 eV higher.", "Some polarisation reaches 1 per μm at 2.56 eV, and at 2.74 eV all of them do, a spread of 0.18 eV. The first polarisation lies nearly perpendicular to the bc plane and the last perpendicular to the ab plane, 79° apart.", "Up to 9 eV, the mean ε₂, smoothed by 0.1 eV, has peaks of 9.1 at 3.7 eV, 8.9 at 4.6 eV and 11 at 5.6 eV.", "The mean index rises by 0.3797 from 656 to 486 nm, for an Abbe number of 5.7, which doesn't count, since the crystal absorbs at or near those wavelengths.", "Sunlight (AM1.5G) offers 8.2 mA/cm² above the band gap of 2.35 eV, of which a film 500 nm thick on a mirror, with no reflection at its front, absorbs 5.4 by direct transitions. With only the radiative loss of a perfect absorber with that gap, a film's efficiency would be 10.2%."]}, "run_times": {"this_property": ["HSE06 single point with band energies (12 atoms, 36 k-points, bands at 10 k-points): 16 s on 16 vCPUs (AMD EPYC).", "r²SCAN+rVV10 single point with independent-particle optics (12 atoms, 72 k-points, 36-point k-mesh for the optics, 114 bands, k·p interpolation between the k-points): 53 s on 4 vCPUs (AMD EPYC).", "r²SCAN+rVV10 single point with independent-particle optics (12 atoms, 72 k-points, 1 k-point for the optics, 30 empty bands): 29 s on 4 vCPUs (AMD EPYC).", "Together these used 9.7 vCPU-minutes."]}}